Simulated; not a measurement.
{"formula": "Cu5Sn", "space_group": "C2", "property": "electric field gradients and quadrupole couplings", "method": {"name": "r²SCAN", "program": "dft", "known_error": "In our tests on 74 crystals, 83 quadrupole couplings of various elements lay typically 10% from the measured ones, and within 25% four times in five, though small ones can be far off."}, "notes": ["The gradients are for atoms at rest. Vzz is the tensor's principal value of largest size. A coupling is the size of eQVzz/h, for the isotope's tabulated quadrupole moment Q (Stone, IAEA, INDC(NDS)-0833, 2021). A site's number counts its element's sites in the structure's order.", "Spin–orbit coupling is left out, which can move the gradients at and beside Sn. In our tests it moved some heavy elements' by next to nothing, and Bi's in Bi₂Se₃ by over half.", "The remaining notes are on the crystal's structure and ground state.", "r²SCAN puts grey tin, the reference for Sn, about 0.1 eV per atom too far below white tin, the metal (against the real difference in Mehl et al., arXiv:2010.07168). So a metal's formation energy can be about 0.1 eV too high for each Sn atom, as our fit to measured intermetallics also finds, with a wide scatter. That changes its energy above the hull only where elemental Sn is a competing phase."], "caution": "Some of these results are doubtful; see the notes after them.", "values": {"sites": {"Cu1": {"Vzz_1e21_V_per_m2": 2.03, "asymmetry": 0.12, "Vzz_axis": "at 72° to its shortest bond (to Cu)", "isotope": "63Cu", "quadrupole_coupling_size_MHz": 10.8, "highest_NQR_line_MHz": 5.42}, "Cu2": {"Vzz_1e21_V_per_m2": 1.98, "asymmetry": 0.27, "Vzz_axis": "at 72° to its shortest bond (to Cu)", "isotope": "63Cu", "quadrupole_coupling_size_MHz": 10.5, "highest_NQR_line_MHz": 5.32}, "Cu3": {"Vzz_1e21_V_per_m2": -1.68, "asymmetry": 0.02, "Vzz_axis": "at 34° to its shortest bond (to Cu)", "isotope": "63Cu", "quadrupole_coupling_size_MHz": 8.93, "highest_NQR_line_MHz": 4.46}, "Sn": {"Vzz_1e21_V_per_m2": null}}}, "structure": {"cell": {"a": 8.011, "b": 4.579, "c": 5.065, "beta": 121.97}, "sites": [["Cu", "2a", 0, 0, 0], ["Cu", "4c", 0.1604, 0.5157, -0.0009], ["Cu", "4c", 0.1689, 0.6729, 0.504], ["Sn", "2b", 0, 0.1722, 0.5]], "relaxed_in": "r²SCAN", "starting_structure": "a calculated one from the Alexandria database"}, "ground_state": {"method": "r²SCAN", "program": "dft", "energy_above_hull_meV_per_atom": 51, "magnetic_order": "none"}, "notes_on_the_results": {"notes": ["In 10²¹ V/m², Vzz comes out as +0.09 (asymmetry 0.83) at Sn. That isn't given as a value, since it changes much with the k-points.", "At Cu3, a coarser mesh of k-points changes the gradient by 8%.", "By Löwdin's projections, Cu1's d orbitals hold 9.79 electrons, and dxy + dx²−y² − (dxz + dyz)/2 − dz² is +0.04, with z along the axis of Vzz; Cu2's d orbitals hold 9.79 electrons, and dxy + dx²−y² − (dxz + dyz)/2 − dz² is +0.04, with z along the axis of Vzz; Cu3's d orbitals hold 9.78 electrons, and dxy + dx²−y² − (dxz + dyz)/2 − dz² is −0.02, with z along the axis of Vzz. These counts move charge from anions to cations, so they compare only between sites with like neighbours, and to about 0.03 electron. A positive imbalance makes Vzz more positive, but uneven p orbitals, which aren't counted, often outweigh it.", "Where the asymmetry is near 1, Vzz's sign and axis say little.", "The remaining notes are on the crystal's structure and ground state.", "The crystal's structure is within 0.1 Å of space group R32.", "Another structure of this formula, one from our own calculations in space group P-62m, lies 9 meV per atom below the crystal."]}, "run_times": {"this_property": ["r²SCAN single point with electric field gradients, 2 runs (6 atoms): 26 s (2,496 k-points) and 38 s (5,184 k-points) on 16 vCPUs (AMD EPYC).", "r²SCAN single point (6 atoms, 1,080 k-points): 2.3 min on 4 vCPUs (Intel Xeon).", "Together these used 26 vCPU-minutes."]}}